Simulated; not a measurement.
{"formula": "GaAl3N4", "space_group": "Pmn2_1", "property": "surface energy and band edges", "of": {"face": "(0 1 0)", "termination": "GaAlN2, with Al2N2 at 0.90 Å beneath it as cut"}, "method": {"name": "r²SCAN on a slab, with HSE06 for the band edges that are marked so", "program": "dft", "known_error": "In our tests on ten faces, ionisation energies were on average 0.4 eV off in HSE06 and 0.8 in r²SCAN, and up to 1.1 and 1.7 too low (MgO), and seven faces' affinities 0.3 and 0.4 eV off on average, and up to 0.9 and 1.2; the surface energy is untested."}, "notes": ["The band edges are the crystal's own, and leave out the face's states in the gap.", "The cut breaks 6.4 Al–N (1.89 Å) and 6.4 Ga–N (1.95 Å) bonds per nm², for the two new faces together.", "The slab is bare and stoichiometric. A learned potential (PET-OMat) chose its cut and starting positions, from which r²SCAN relaxed it, with its middle held. A reconstruction may have been missed.", "The remaining notes are on the crystal's structure and ground state.", "The gap in r²SCAN is typically 20 to 30% too narrow, by our tests."], "structure": {"cell": {"a": 6.248, "b": 5.41, "c": 5.039}, "sites": [["Ga", "2a", 0, 0.1661, 0], ["Al", "2a", 0, 0.8314, 0.4996], ["Al", "4b", 0.2499, 0.3339, 0.4995], ["N", "2a", 0, 0.1651, 0.3899], ["N", "2a", 0, 0.8248, 0.876], ["N", "4b", 0.2444, 0.6631, 0.3758]], "relaxed_in": "r²SCAN", "starting_structure": "a calculated one from the Alexandria database", "slab": {"atoms": 48, "thickness_A": 16.2, "surface_cell": {"a": 5.04, "b": 6.25, "gamma": 90.0}}}, "values": {"surface_energy_J_per_m2": 2.18, "ionisation_energy_eV": 6.23, "electron_affinity_eV": 2.04, "ionisation_energy_hse06_eV": 6.69, "electron_affinity_hse06_eV": 1.72, "gap_at_face_eV": 2.97, "filled_surface_states_above_valence_top_eV": 0.36, "empty_surface_states_below_conduction_bottom_eV": 0.85, "tensile_surface_stress_averaged_over_directions_N_per_m": -1.7, "outer_atoms_move_out_from_slab_middle_A": {"N": -0.05, "Al": -0.26, "Ga": -0.26}}, "ground_state": {"method": "r²SCAN", "program": "dft", "energy_above_hull_meV_per_atom": 2, "magnetic_order": "none"}, "run_times": {"this_property": ["The learned potential PET-OMat, first guess at the structure, which DFT may not use (16 atoms): 9 s on 4 vCPUs (Intel Xeon).", "The learned potential PET-OMat, screening and relaxations of candidate slabs, 3 runs (at most 128 atoms): from 25 s (1 face) to 4.5 min (13 faces) on 16 vCPUs (Intel Xeon), summing to 6.0 min.", "r²SCAN relaxation in a fixed cell, 6 runs (cell with vacuum): from 13 s (32 atoms, 12 k-points, 5 steps) to 27 s (80 atoms, 8 k-points, 4 steps) on 16 vCPUs (AMD EPYC), summing to 2.1 min.", "r²SCAN single point, 8 runs: from 10 s (16 atoms, 4×4×4 k-mesh) to 53 s (48 atoms, 16 k-points, cell with vacuum) on 4 vCPUs (AMD EPYC), summing to 2.9 min.", "r²SCAN single point, 5 runs (cell with vacuum): from 12 s (32 atoms, 16 k-points) to 31 s (80 atoms, 12 k-points) on 16 vCPUs (AMD EPYC), summing to 99 s.", "r²SCAN single point with band energies, 3 runs (cell with vacuum): from 57 s (48 atoms, 16 k-points, bands at 22 k-points) to 63 s (80 atoms, 12 k-points, bands at 22 k-points) on 16 vCPUs (AMD EPYC), summing to 3.0 min.", "r²SCAN single point with band energies, 2 runs (16 atoms, bands at 1 k-point): 7 s (36 k-points) and 9 s (54 k-points) on 4 vCPUs (AMD EPYC).", "HSE06 single point (16 atoms, 36 k-points): 12 s on 16 vCPUs (AMD EPYC).", "HSE06 single point, 3 runs (cell with vacuum): from 84 s (32 atoms, 6 k-points) to 4.7 min (48 atoms, 6 k-points) on 16 vCPUs (AMD EPYC), summing to 9.2 min.", "Together these used 6.2 vCPU-hours.", "These runs were for 3 cuts of its faces together."]}}